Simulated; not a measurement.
{"material": "amorphous Al₀.₆Hf₀.₄O₁.₂₄N₀.₃₁ on GaN", "family": "amorphous insulators on GaN and silicon carbide", "design": {"channel": "GaN", "host": "Al", "guest": "Hf", "share": 0.4, "nitrogen": 0.2}, "what": "one periodic stack of amorphous Al₀.₆Hf₀.₄O₁.₂₄N₀.₃₁ and GaN(0001), with two interfaces", "formula": "Al28Ga120Hf19H18N136O65", "method": "Quenched from the melt with the learned potential PET-MAD, and partly relaxed in r²SCAN with the channel's inner planes held. The barriers use this stack's line-up, HSE06 edges for the channel, and dielectric-dependent PBE0 edges for the vibrating glass. The channel is two mirrored halves, whose backs are capped with hydrogen and face each other across a gap.", "check_against_measurements": {"summary": "Barriers for holes were compared with 18 photoemission values from three groups, mostly of simple oxides on GaN. A change of insulator within one group's values was 0.63 eV off, against 1.03 eV for predicting no change, but among the metal oxides alone it was hardly better than predicting no change. Barriers for electrons failed the same check (1.6 eV off, no better than no change), and oxynitrides, the interface's own dipole and the other properties are unchecked.", "properties": {"barrier for holes": {"bar": "missed, with an error in a change of 0.63 eV, where 0.5 was allowed and predicting no change gives 1.03", "least_change_taken_as_resolved": "0.65 eV"}}, "failed": {"barrier for electrons": "an error in a change of 1.63 eV, against a bar of 0.50 and 1.60 for predicting no change"}}, "known_limit": "Against 12 measured cases on GaN and SiC, ten of this method's conduction edges were within about 0.8 eV, as often high as low. MgO's was about 3 eV too low, and that of an oxide of Al and Ti 1.5 eV too high. So a change in the barrier for electrons between insulators was no better than predicting none.", "caveats": ["By our own rule, a cell is partly crystallised if its cations' strongest Bragg peak is over half a perfect crystal's. Glassy ones have 0.15 to 0.4 of it, and some lie between.", "The hybrid's gaps of these glasses can miss those of real films by about 2 eV either way. Silica's is 9.9 eV against a measured 8.9 (Afanas'ev and Stesmans, 2000), and MgO's barriers on GaN are 2.3 eV for holes and 0.1 for electrons, against a measured 1.2 and 2.8 (Supardan and colleagues, 2019)."], "against_photoemission": "This very pair wasn't compared. In the check's Al₂O₃ on GaN, the insulator's conduction edge over the channel's valence edge is 0.13 eV above the median of 3 series of measurements (whose values span 0.8 eV), and the barrier for holes is within 0.1 eV of the median of 2 series of measurements (whose values span 0.8 eV). In the check's Al₀.₆₄Ti₀.₃₆O₁.₆₈ on GaN, the insulator's conduction edge over the channel's valence edge is 1.55 eV above one group's measured value, and the barrier for holes is 0.66 eV above one group's measured value. Nitrogen moves the valence edge, and this design may miss by another amount.", "quench_ps": 13.8, "partly_crystallised": false, "strongest_bragg_peak_of_the_cations": 0.223, "barriers_ev": {"electrons": 1.855, "holes": 0.49}, "r2scan_gap_at_one_k_point_ev": 1.581, "largest_force_left_ev_angstrom": 0.078, "structure_from_learned_potential": {"lattice_angstrom": [[9.567, 5.524, 0.0], [-9.567, 5.524, 0.0], [0.0, 0.0, 44.977]], "sites_fractional": [["Ga", 0.0016, 0.5031, 0.6242], ["Ga", 0.167, 0.8366, 0.6234], ["Ga", 0.0029, 0.006, 0.6226], ["Ga", 0.1693, 0.3368, 0.6251], ["Ga", 0.3294, 0.6607, 0.6244], ["Ga", 0.3413, 0.171, 0.6247], ["Ga", 0.508, 0.5005, 0.6238], ["Ga", 0.6676, 0.8265, 0.6232], ["Ga", 0.509, 0.9961, 0.6227], ["Ga", 0.674, 0.3335, 0.6242], ["Ga", 0.8412, 0.6749, 0.6242], ["Ga", 0.8412, 0.1705, 0.6218], ["N", 0.1675, 0.67, 0.6096], ["N", 0.3409, 0.0013, 0.6114], ["N", 0.1738, 0.1704, 0.6101], ["N", 0.3396, 0.5004, 0.6106], ["N", 0.4991, 0.8265, 0.6098], ["N", 0.5066, 0.3336, 0.6094], ["N", 0.6723, 0.6654, 0.6087], ["N", 0.8323, 0.998, 0.6094], ["N", 0.67, 0.1648, 0.6092], ["N", 0.8356, 0.5047, 0.6101], ["N", 0.005, 0.8401, 0.6091], ["N", 0.0027, 0.3384, 0.6084], ["Ga", 0.1665, 0.6668, 0.5662], ["Ga", 0.3343, 0.0004, 0.5666], ["Ga", 0.1681, 0.1679, 0.5665], ["Ga", 0.3341, 0.4998, 0.5667], ["Ga", 0.4995, 0.8318, 0.5661], ["Ga", 0.5009, 0.3335, 0.5663], ["Ga", 0.6674, 0.666, 0.5658], ["Ga", 0.8329, 0.9994, 0.5658], ["Ga", 0.6672, 0.1669, 0.5658], ["Ga", 0.8338, 0.5008, 0.5665], ["Ga", 0.0002, 0.8337, 0.5658], ["Ga", 0.0008, 0.3346, 0.5657], ["N", 0.0, 0.5, 0.5519], ["N", 0.1667, 0.8333, 0.5519], ["N", 0.0, 0.0, 0.5519], ["N", 0.1667, 0.3333, 0.5519], ["N", 0.3333, 0.6667, 0.5519], ["N", 0.3333, 0.1667, 0.5519], ["N", 0.5, 0.5, 0.5519], ["N", 0.6667, 0.8333, 0.5519], ["N", 0.5, 0.0, 0.5519], ["N", 0.6667, 0.3333, 0.5519], ["N", 0.8333, 0.6667, 0.5519], ["N", 0.8333, 0.1667, 0.5519], ["Ga", 0.0, 0.5, 0.5083], ["Ga", 0.1667, 0.8333, 0.5083], ["Ga", 0.0, 0.0, 0.5083], ["Ga", 0.1667, 0.3333, 0.5083], ["Ga", 0.3333, 0.6667, 0.5083], ["Ga", 0.3333, 0.1667, 0.5083], ["Ga", 0.5, 0.5, 0.5083], ["Ga", 0.6667, 0.8333, 0.5083], ["Ga", 0.5, 0.0, 0.5083], ["Ga", 0.6667, 0.3333, 0.5083], ["Ga", 0.8333, 0.6667, 0.5083], ["Ga", 0.8333, 0.1667, 0.5083], ["N", 0.1667, 0.6667, 0.4941], ["N", 0.3333, 1.0, 0.4941], ["N", 0.1667, 0.1667, 0.4941], ["N", 0.3333, 0.5, 0.4941], ["N", 0.5, 0.8333, 0.4941], ["N", 0.5, 0.3333, 0.4941], ["N", 0.6667, 0.6667, 0.4941], ["N", 0.8333, 1.0, 0.4941], ["N", 0.6667, 0.1667, 0.4941], ["N", 0.8333, 0.5, 0.4941], ["N", 0.0, 0.8333, 0.4941], ["N", 1.0, 0.3333, 0.4941], ["Ga", 0.1667, 0.6667, 0.4506], ["Ga", 0.3333, 1.0, 0.4506], ["Ga", 0.1667, 0.1667, 0.4506], ["Ga", 0.3333, 0.5, 0.4506], ["Ga", 0.5, 0.8333, 0.4506], ["Ga", 0.5, 0.3333, 0.4506], ["Ga", 0.6667, 0.6667, 0.4506], ["Ga", 0.8333, 1.0, 0.4506], ["Ga", 0.6667, 0.1667, 0.4506], ["Ga", 0.8333, 0.5, 0.4506], ["Ga", 0.0, 0.8333, 0.4506], ["Ga", 1.0, 0.3333, 0.4506], ["N", 0.0, 0.5, 0.4364], ["N", 0.1667, 0.8333, 0.4364], ["N", 0.0, 0.0, 0.4364], ["N", 0.1667, 0.3333, 0.4364], ["N", 0.3333, 0.6667, 0.4364], ["N", 0.3333, 0.1667, 0.4364], ["N", 0.5, 0.5, 0.4364], ["N", 0.6667, 0.8333, 0.4364], ["N", 0.5, 0.0, 0.4364], ["N", 0.6667, 0.3333, 0.4364], ["N", 0.8333, 0.6667, 0.4364], ["N", 0.8333, 0.1667, 0.4364], ["Ga", 0.0, 0.5, 0.3928], ["Ga", 0.1667, 0.8333, 0.3928], ["Ga", 0.0, 0.0, 0.3928], ["Ga", 0.1667, 0.3333, 0.3928], ["Ga", 0.3333, 0.6667, 0.3928], ["Ga", 0.3333, 0.1667, 0.3928], ["Ga", 0.5, 0.5, 0.3928], ["Ga", 0.6667, 0.8333, 0.3928], ["Ga", 0.5, 0.0, 0.3928], ["Ga", 0.6667, 0.3333, 0.3928], ["Ga", 0.8333, 0.6667, 0.3928], ["Ga", 0.8333, 0.1667, 0.3928], ["N", 0.1667, 0.6667, 0.3786], ["N", 0.3333, 1.0, 0.3786], ["N", 0.1667, 0.1667, 0.3786], ["N", 0.3333, 0.5, 0.3786], ["N", 0.5, 0.8333, 0.3786], ["N", 0.5, 0.3333, 0.3786], ["N", 0.6667, 0.6667, 0.3786], ["N", 0.8333, 1.0, 0.3786], ["N", 0.6667, 0.1667, 0.3786], ["N", 0.8333, 0.5, 0.3786], ["N", 0.0, 0.8333, 0.3786], ["N", 1.0, 0.3333, 0.3786], ["H", 0.3333, 1.0, 0.3559], ["H", 0.1667, 0.1667, 0.3559], ["H", 0.3333, 0.5, 0.3559], ["H", 0.5, 0.8333, 0.3559], ["H", 0.6667, 0.6667, 0.3559], ["H", 0.6667, 0.1667, 0.3559], ["H", 0.8333, 0.5, 0.3559], ["H", 0.0, 0.8333, 0.3559], ["H", 1.0, 0.3333, 0.3559], ["Ga", 0.0006, 0.5033, 0.997], ["Ga", 0.1681, 0.8409, 0.0019], ["Ga", 0.9978, 0.0039, 0.005], ["Ga", 0.1634, 0.3329, 0.0013], ["Ga", 0.3324, 0.6691, 0.9997], ["Ga", 0.3348, 0.1728, 0.0009], ["Ga", 0.4973, 0.5009, 0.0007], ["Ga", 0.6599, 0.8355, 0.9978], ["Ga", 0.4939, 0.9988, 0.0004], ["Ga", 0.6683, 0.3359, 0.0004], ["Ga", 0.8347, 0.6723, 0.0009], ["Ga", 0.8304, 0.169, 0.0011], ["N", 0.1627, 0.6684, 0.0129], ["N", 0.3321, 0.0058, 0.0155], ["N", 0.1686, 0.1707, 0.0157], ["N", 0.3296, 0.5007, 0.0139], ["N", 0.4955, 0.8343, 0.015], ["N", 0.5044, 0.3382, 0.0148], ["N", 0.664, 0.6693, 0.0142], ["N", 0.8272, 0.0014, 0.0147], ["N", 0.664, 0.1674, 0.0142], ["N", 0.8355, 0.5021, 0.0129], ["N", 0.0014, 0.8377, 0.0161], ["N", 0.9987, 0.3382, 0.0138], ["Ga", 0.1659, 0.6663, 0.0572], ["Ga", 0.3336, 0.0009, 0.0583], ["Ga", 0.1679, 0.1676, 0.0588], ["Ga", 0.3333, 0.5006, 0.0577], ["Ga", 0.5, 0.8334, 0.0577], ["Ga", 0.501, 0.3342, 0.058], ["Ga", 0.6663, 0.6674, 0.0574], ["Ga", 0.8309, 0.9994, 0.0581], ["Ga", 0.6659, 0.1664, 0.0578], ["Ga", 0.8342, 0.5003, 0.0572], ["Ga", 0.0003, 0.8332, 0.0588], ["Ga", 0.9999, 0.3345, 0.0576], ["N", 0.0, 0.5, 0.072], ["N", 0.1667, 0.8333, 0.072], ["N", 0.0, 0.0, 0.072], ["N", 0.1667, 0.3333, 0.072], ["N", 0.3333, 0.6667, 0.072], ["N", 0.3333, 0.1667, 0.072], ["N", 0.5, 0.5, 0.072], ["N", 0.6667, 0.8333, 0.072], ["N", 0.5, 0.0, 0.072], ["N", 0.6667, 0.3333, 0.072], ["N", 0.8333, 0.6667, 0.072], ["N", 0.8333, 0.1667, 0.072], ["Ga", 0.0, 0.5, 0.1155], ["Ga", 0.1667, 0.8333, 0.1155], ["Ga", 0.0, 0.0, 0.1155], ["Ga", 0.1667, 0.3333, 0.1155], ["Ga", 0.3333, 0.6667, 0.1155], ["Ga", 0.3333, 0.1667, 0.1155], ["Ga", 0.5, 0.5, 0.1155], ["Ga", 0.6667, 0.8333, 0.1155], ["Ga", 0.5, 0.0, 0.1155], ["Ga", 0.6667, 0.3333, 0.1155], ["Ga", 0.8333, 0.6667, 0.1155], ["Ga", 0.8333, 0.1667, 0.1155], ["N", 0.1667, 0.6667, 0.1297], ["N", 0.3333, 1.0, 0.1297], ["N", 0.1667, 0.1667, 0.1297], ["N", 0.3333, 0.5, 0.1297], ["N", 0.5, 0.8333, 0.1297], ["N", 0.5, 0.3333, 0.1297], ["N", 0.6667, 0.6667, 0.1297], ["N", 0.8333, 1.0, 0.1297], ["N", 0.6667, 0.1667, 0.1297], ["N", 0.8333, 0.5, 0.1297], ["N", 0.0, 0.8333, 0.1297], ["N", 1.0, 0.3333, 0.1297], ["Ga", 0.1667, 0.6667, 0.1732], ["Ga", 0.3333, 1.0, 0.1732], ["Ga", 0.1667, 0.1667, 0.1732], ["Ga", 0.3333, 0.5, 0.1732], ["Ga", 0.5, 0.8333, 0.1732], ["Ga", 0.5, 0.3333, 0.1732], ["Ga", 0.6667, 0.6667, 0.1732], ["Ga", 0.8333, 1.0, 0.1732], ["Ga", 0.6667, 0.1667, 0.1732], ["Ga", 0.8333, 0.5, 0.1732], ["Ga", 0.0, 0.8333, 0.1732], ["Ga", 1.0, 0.3333, 0.1732], ["N", 0.0, 0.5, 0.1875], ["N", 0.1667, 0.8333, 0.1875], ["N", 0.0, 0.0, 0.1875], ["N", 0.1667, 0.3333, 0.1875], ["N", 0.3333, 0.6667, 0.1875], ["N", 0.3333, 0.1667, 0.1875], ["N", 0.5, 0.5, 0.1875], ["N", 0.6667, 0.8333, 0.1875], ["N", 0.5, 0.0, 0.1875], ["N", 0.6667, 0.3333, 0.1875], ["N", 0.8333, 0.6667, 0.1875], ["N", 0.8333, 0.1667, 0.1875], ["Ga", 0.0, 0.5, 0.231], ["Ga", 0.1667, 0.8333, 0.231], ["Ga", 0.0, 0.0, 0.231], ["Ga", 0.1667, 0.3333, 0.231], ["Ga", 0.3333, 0.6667, 0.231], ["Ga", 0.3333, 0.1667, 0.231], ["Ga", 0.5, 0.5, 0.231], ["Ga", 0.6667, 0.8333, 0.231], ["Ga", 0.5, 0.0, 0.231], ["Ga", 0.6667, 0.3333, 0.231], ["Ga", 0.8333, 0.6667, 0.231], ["Ga", 0.8333, 0.1667, 0.231], ["N", 0.1667, 0.6667, 0.2452], ["N", 0.3333, 1.0, 0.2452], ["N", 0.1667, 0.1667, 0.2452], ["N", 0.3333, 0.5, 0.2452], ["N", 0.5, 0.8333, 0.2452], ["N", 0.5, 0.3333, 0.2452], ["N", 0.6667, 0.6667, 0.2452], ["N", 0.8333, 1.0, 0.2452], ["N", 0.6667, 0.1667, 0.2452], ["N", 0.8333, 0.5, 0.2452], ["N", 0.0, 0.8333, 0.2452], ["N", 1.0, 0.3333, 0.2452], ["H", 0.3333, 1.0, 0.2679], ["H", 0.1667, 0.1667, 0.2679], ["H", 0.3333, 0.5, 0.2679], ["H", 0.5, 0.8333, 0.2679], ["H", 0.6667, 0.6667, 0.2679], ["H", 0.6667, 0.1667, 0.2679], ["H", 0.8333, 0.5, 0.2679], ["H", 0.0, 0.8333, 0.2679], ["H", 1.0, 0.3333, 0.2679], ["N", 0.7986, 0.5431, 0.8569], ["Al", 0.9893, 0.1507, 0.9461], ["O", 0.9284, 0.4123, 0.7156], ["Hf", 0.664, 0.5308, 0.7495], ["Hf", 0.6055, 0.5136, 0.8735], ["Al", 0.5156, 0.3077, 0.8157], ["Al", 0.6048, 0.8712, 0.689], ["O", 0.1907, 0.1085, 0.847], ["O", 0.9277, 0.3913, 0.8352], ["O", 0.9969, 0.0181, 0.6642], ["Hf", 0.1823, 0.5984, 0.9229], ["O", 0.8781, 0.9683, 0.7602], ["N", 0.6289, 0.8212, 0.9565], ["O", 0.6465, 0.1163, 0.8568], ["O", 0.5965, 0.635, 0.843], ["Al", 0.3176, 0.6837, 0.802], ["Al", 0.685, 0.1536, 0.6783], ["Hf", 0.8561, 0.0347, 0.8006], ["N", 0.5432, 0.308, 0.8565], ["O", 0.372, 0.2071, 0.9605], ["Hf", 0.7425, 0.3289, 0.8565], ["N", 0.9739, 0.8408, 0.8542], ["O", 0.2123, 0.1922, 0.7582], ["Al", 0.5496, 0.1666, 0.7373], ["O", 0.4906, 0.8457, 0.8499], ["O", 0.6341, 0.4899, 0.8012], ["O", 0.0301, 0.8906, 0.911], ["O", 0.8578, 0.1926, 0.9587], ["O", 0.0559, 0.6075, 0.8836], ["O", 0.4673, 0.6776, 0.8073], ["Al", 0.6875, 0.6517, 0.6839], ["O", 0.7622, 0.9775, 0.7067], ["N", 0.0317, 0.702, 0.8177], ["Al", 0.0011, 0.8656, 0.9492], ["Al", 0.7859, 0.8636, 0.7289], ["O", 0.1757, 0.5557, 0.8225], ["O", 0.3484, 0.9828, 0.857], ["O", 0.5063, 0.0491, 0.7693], ["O", 0.3839, 0.3719, 0.8185], ["N", 0.3922, 0.0034, 0.7156], ["Hf", 0.5107, 0.0312, 0.8175], ["Al", 0.8704, 0.2396, 0.7318], ["Al", 0.0449, 0.575, 0.8433], ["O", 0.1604, 0.862, 0.6654], ["Al", 0.8356, 0.3267, 0.9405], ["N", 0.8499, 0.704, 0.9603], ["O", 0.4083, 0.0899, 0.9129], ["O", 0.5486, 0.9803, 0.6661], ["Al", 0.4259, 0.8977, 0.8798], ["Hf", 0.0726, 0.9775, 0.7501], ["Al", 0.9942, 0.1676, 0.6809], ["O", 0.6558, 0.9733, 0.8076], ["O", 0.726, 0.514, 0.705], ["O", 0.1867, 0.7101, 0.7183], ["O", 0.9609, 0.4802, 0.7798], ["Hf", 0.1734, 0.9227, 0.8211], ["N", 0.3137, 0.8023, 0.9116], ["N", 0.6849, 0.3141, 0.6666], ["O", 0.6679, 0.3406, 0.7558], ["Hf", 0.3574, 0.1754, 0.8785], ["Hf", 0.3106, 0.3461, 0.9303], ["O", 0.3418, 0.6933, 0.763], ["O", 0.9292, 0.842, 0.7184], ["Al", 0.7842, 0.3325, 0.7812], ["O", 0.8593, 0.7225, 0.6653], ["O", 0.6383, 0.7729, 0.6633], ["O", 0.1568, 0.0353, 0.7081], ["Hf", 0.8303, 0.6858, 0.8214], ["O", 0.9217, 0.0906, 0.9108], ["Al", 0.3065, 0.9313, 0.9357], ["Hf", 0.3069, 0.8234, 0.6878], ["Hf", 0.0249, 0.0282, 0.8784], ["Al", 0.4416, 0.638, 0.7364], ["O", 0.6933, 0.1678, 0.7176], ["O", 0.2868, 0.4863, 0.7217], ["O", 0.801, 0.2813, 0.9015], ["O", 0.677, 0.3091, 0.9566], ["O", 0.5789, 0.939, 0.9051], ["O", 0.3275, 0.8513, 0.8051], ["Al", 0.5041, 0.1751, 0.9463], ["Hf", 0.331, 0.8679, 0.753], ["O", 0.4846, 0.5278, 0.7638], ["Hf", 0.9249, 0.7034, 0.8876], ["N", 0.4702, 0.9978, 0.959], ["O", 0.2606, 0.4848, 0.9119], ["O", 0.1752, 0.3836, 0.7794], ["O", 0.1608, 0.8725, 0.96], ["Al", 0.3321, 0.1171, 0.7005], ["O", 0.6628, 0.2639, 0.8114], ["N", 0.7306, 0.6676, 0.9017], ["O", 0.3218, 0.6841, 0.959], ["O", 0.8389, 0.1635, 0.6637], ["O", 0.4763, 0.2716, 0.7174], ["N", 0.1316, 0.3356, 0.6648], ["O", 0.0214, 0.2192, 0.8163], ["O", 0.7685, 0.8281, 0.8126], ["Al", 0.1832, 0.3283, 0.7424], ["O", 0.4717, 0.3775, 0.9042], ["O", 0.3761, 0.1302, 0.8076], ["O", 0.8464, 0.2152, 0.7723], ["N", 0.0264, 0.24, 0.7192], ["O", 0.5537, 0.498, 0.6645], ["O", 0.8515, 0.0236, 0.8565], ["O", 0.491, 0.4967, 0.9592], ["Al", 0.84, 0.456, 0.6884], ["O", 0.4597, 0.7893, 0.7128], ["Hf", 0.1302, 0.4746, 0.6924], ["Al", 0.4906, 0.8508, 0.9407], ["Al", 0.0109, 0.6644, 0.777], ["Hf", 0.6665, 0.6678, 0.9432], ["O", 0.846, 0.6574, 0.7718], ["Al", 0.5491, 0.3505, 0.6817], ["Hf", 0.1995, 0.222, 0.803], ["O", 0.9965, 0.0118, 0.9635], ["O", 0.3845, 0.2008, 0.6654], ["Hf", 0.7576, 0.0772, 0.8876], ["O", 0.9917, 0.5213, 0.6652], ["O", 0.0637, 0.0062, 0.7988], ["O", 0.2874, 0.6517, 0.6649], ["Al", 0.0192, 0.8859, 0.683], ["Al", 0.046, 0.3926, 0.8026], ["N", 0.1439, 0.8507, 0.7667], ["Al", 0.499, 0.5394, 0.8039], ["Al", 0.6039, 0.8031, 0.8295], ["O", 0.9934, 0.4852, 0.952], ["N", 0.6367, 0.6858, 0.723], ["O", 0.1449, 0.2971, 0.9603], ["N", 0.1997, 0.1803, 0.9032]]}, "structure_after_r2scan": {"lattice_angstrom": [[9.567, 5.524, 0.0], [-9.567, 5.524, 0.0], [0.0, 0.0, 44.977]], "sites_fractional": [["Ga", 1.0, 0.5018, 0.6243], ["Ga", 0.1649, 0.8346, 0.6235], ["Ga", 0.0014, 0.0042, 0.6225], ["Ga", 0.1677, 0.3357, 0.6253], ["Ga", 0.3284, 0.6595, 0.6242], ["Ga", 0.3393, 0.1691, 0.6248], ["Ga", 0.5065, 0.4988, 0.6239], ["Ga", 0.6654, 0.8247, 0.6234], ["Ga", 0.5072, 0.9944, 0.6229], ["Ga", 0.6724, 0.3316, 0.6241], ["Ga", 0.839, 0.6734, 0.6241], ["Ga", 0.8398, 0.1688, 0.6219], ["N", 0.166, 0.6685, 0.6094], ["N", 0.3392, 0.9995, 0.6113], ["N", 0.1723, 0.1688, 0.61], ["N", 0.3387, 0.4991, 0.6104], ["N", 0.4981, 0.8257, 0.6097], ["N", 0.5049, 0.332, 0.6094], ["N", 0.6703, 0.664, 0.6086], ["N", 0.8307, 0.9963, 0.6093], ["N", 0.6688, 0.1633, 0.6091], ["N", 0.8342, 0.5035, 0.61], ["N", 0.0032, 0.8382, 0.6089], ["N", 0.001, 0.3373, 0.6083], ["Ga", 0.1662, 0.6666, 0.5663], ["Ga", 0.3342, 0.0003, 0.5668], ["Ga", 0.168, 0.1677, 0.5666], ["Ga", 0.334, 0.4996, 0.5667], ["Ga", 0.4994, 0.8318, 0.5662], ["Ga", 0.5008, 0.3334, 0.5664], ["Ga", 0.6672, 0.6659, 0.5659], ["Ga", 0.8326, 0.9992, 0.5659], ["Ga", 0.667, 0.1666, 0.5659], ["Ga", 0.8336, 0.5007, 0.5666], ["Ga", 0.0001, 0.8337, 0.5658], ["Ga", 0.0005, 0.3345, 0.5658], ["N", 0.0, 0.5, 0.5519], ["N", 0.1667, 0.8333, 0.5519], ["N", 0.0, 0.0, 0.5519], ["N", 0.1667, 0.3333, 0.5519], ["N", 0.3333, 0.6667, 0.5519], ["N", 0.3333, 0.1667, 0.5519], ["N", 0.5, 0.5, 0.5519], ["N", 0.6667, 0.8333, 0.5519], ["N", 0.5, 0.0, 0.5519], ["N", 0.6667, 0.3333, 0.5519], ["N", 0.8333, 0.6667, 0.5519], ["N", 0.8333, 0.1667, 0.5519], ["Ga", 0.0, 0.5, 0.5083], ["Ga", 0.1667, 0.8333, 0.5083], ["Ga", 0.0, 0.0, 0.5083], ["Ga", 0.1667, 0.3333, 0.5083], ["Ga", 0.3333, 0.6667, 0.5083], ["Ga", 0.3333, 0.1667, 0.5083], ["Ga", 0.5, 0.5, 0.5083], ["Ga", 0.6667, 0.8333, 0.5083], ["Ga", 0.5, 0.0, 0.5083], ["Ga", 0.6667, 0.3333, 0.5083], ["Ga", 0.8333, 0.6667, 0.5083], ["Ga", 0.8333, 0.1667, 0.5083], ["N", 0.1667, 0.6667, 0.4941], ["N", 0.3333, 1.0, 0.4941], ["N", 0.1667, 0.1667, 0.4941], ["N", 0.3333, 0.5, 0.4941], ["N", 0.5, 0.8333, 0.4941], ["N", 0.5, 0.3333, 0.4941], ["N", 0.6667, 0.6667, 0.4941], ["N", 0.8333, 1.0, 0.4941], ["N", 0.6667, 0.1667, 0.4941], ["N", 0.8333, 0.5, 0.4941], ["N", 0.0, 0.8333, 0.4941], ["N", 1.0, 0.3333, 0.4941], ["Ga", 0.1667, 0.6667, 0.4506], ["Ga", 0.3333, 1.0, 0.4506], ["Ga", 0.1667, 0.1667, 0.4506], ["Ga", 0.3333, 0.5, 0.4506], ["Ga", 0.5, 0.8333, 0.4506], ["Ga", 0.5, 0.3333, 0.4506], ["Ga", 0.6667, 0.6667, 0.4506], ["Ga", 0.8333, 1.0, 0.4506], ["Ga", 0.6667, 0.1667, 0.4506], ["Ga", 0.8333, 0.5, 0.4506], ["Ga", 0.0, 0.8333, 0.4506], ["Ga", 1.0, 0.3333, 0.4506], ["N", 0.0, 0.5, 0.4364], ["N", 0.1667, 0.8333, 0.4364], ["N", 0.0, 0.0, 0.4364], ["N", 0.1667, 0.3333, 0.4364], ["N", 0.3333, 0.6667, 0.4364], ["N", 0.3333, 0.1667, 0.4364], ["N", 0.5, 0.5, 0.4364], ["N", 0.6667, 0.8333, 0.4364], ["N", 0.5, 0.0, 0.4364], ["N", 0.6667, 0.3333, 0.4364], ["N", 0.8333, 0.6667, 0.4364], ["N", 0.8333, 0.1667, 0.4364], ["Ga", 0.0, 0.5, 0.3928], ["Ga", 0.1667, 0.8333, 0.3928], ["Ga", 0.0, 0.0, 0.3928], ["Ga", 0.1667, 0.3333, 0.3928], ["Ga", 0.3333, 0.6667, 0.3928], ["Ga", 0.3333, 0.1667, 0.3928], ["Ga", 0.5, 0.5, 0.3928], ["Ga", 0.6667, 0.8333, 0.3928], ["Ga", 0.5, 0.0, 0.3928], ["Ga", 0.6667, 0.3333, 0.3928], ["Ga", 0.8333, 0.6667, 0.3928], ["Ga", 0.8333, 0.1667, 0.3928], ["N", 0.1667, 0.6667, 0.3786], ["N", 0.3333, 1.0, 0.3786], ["N", 0.1667, 0.1667, 0.3786], ["N", 0.3333, 0.5, 0.3786], ["N", 0.5, 0.8333, 0.3786], ["N", 0.5, 0.3333, 0.3786], ["N", 0.6667, 0.6667, 0.3786], ["N", 0.8333, 1.0, 0.3786], ["N", 0.6667, 0.1667, 0.3786], ["N", 0.8333, 0.5, 0.3786], ["N", 0.0, 0.8333, 0.3786], ["N", 1.0, 0.3333, 0.3786], ["H", 0.3333, 1.0, 0.3559], ["H", 0.1667, 0.1667, 0.3559], ["H", 0.3333, 0.5, 0.3559], ["H", 0.5, 0.8333, 0.3559], ["H", 0.6667, 0.6667, 0.3559], ["H", 0.6667, 0.1667, 0.3559], ["H", 0.8333, 0.5, 0.3559], ["H", 0.0, 0.8333, 0.3559], ["H", 1.0, 0.3333, 0.3559], ["Ga", 0.9997, 0.5005, 0.9966], ["Ga", 0.1677, 0.8386, 0.0014], ["Ga", 0.9975, 0.0016, 0.0045], ["Ga", 0.1626, 0.3306, 0.0006], ["Ga", 0.3317, 0.6671, 0.9993], ["Ga", 0.3342, 0.1704, 0.0005], ["Ga", 0.4968, 0.4987, 0.0003], ["Ga", 0.659, 0.8325, 0.9972], ["Ga", 0.4932, 0.996, 1.0], ["Ga", 0.6671, 0.3333, 0.0], ["Ga", 0.8341, 0.6696, 0.0003], ["Ga", 0.8299, 0.1664, 0.0008], ["N", 0.1619, 0.6663, 0.0127], ["N", 0.3314, 0.0034, 0.0154], ["N", 0.168, 0.1687, 0.0154], ["N", 0.3288, 0.4985, 0.0136], ["N", 0.4951, 0.8319, 0.0148], ["N", 0.5035, 0.3358, 0.0147], ["N", 0.6639, 0.667, 0.0141], ["N", 0.8272, 0.9994, 0.0144], ["N", 0.6637, 0.1653, 0.014], ["N", 0.8346, 0.4992, 0.0127], ["N", 0.001, 0.8355, 0.0158], ["N", 0.9982, 0.3359, 0.0137], ["Ga", 0.1657, 0.666, 0.057], ["Ga", 0.3334, 0.0007, 0.0581], ["Ga", 0.1679, 0.1675, 0.0584], ["Ga", 0.3331, 0.5002, 0.0574], ["Ga", 0.4998, 0.8332, 0.0575], ["Ga", 0.501, 0.3341, 0.0578], ["Ga", 0.6662, 0.6673, 0.0572], ["Ga", 0.8308, 0.9992, 0.0578], ["Ga", 0.6658, 0.1661, 0.0576], ["Ga", 0.8339, 0.4998, 0.057], ["Ga", 0.0002, 0.8331, 0.0586], ["Ga", 0.9999, 0.3344, 0.0574], ["N", 0.0, 0.5, 0.072], ["N", 0.1667, 0.8333, 0.072], ["N", 0.0, 0.0, 0.072], ["N", 0.1667, 0.3333, 0.072], ["N", 0.3333, 0.6667, 0.072], ["N", 0.3333, 0.1667, 0.072], ["N", 0.5, 0.5, 0.072], ["N", 0.6667, 0.8333, 0.072], ["N", 0.5, 0.0, 0.072], ["N", 0.6667, 0.3333, 0.072], ["N", 0.8333, 0.6667, 0.072], ["N", 0.8333, 0.1667, 0.072], ["Ga", 0.0, 0.5, 0.1155], ["Ga", 0.1667, 0.8333, 0.1155], ["Ga", 0.0, 0.0, 0.1155], ["Ga", 0.1667, 0.3333, 0.1155], ["Ga", 0.3333, 0.6667, 0.1155], ["Ga", 0.3333, 0.1667, 0.1155], ["Ga", 0.5, 0.5, 0.1155], ["Ga", 0.6667, 0.8333, 0.1155], ["Ga", 0.5, 0.0, 0.1155], ["Ga", 0.6667, 0.3333, 0.1155], ["Ga", 0.8333, 0.6667, 0.1155], ["Ga", 0.8333, 0.1667, 0.1155], ["N", 0.1667, 0.6667, 0.1297], ["N", 0.3333, 1.0, 0.1297], ["N", 0.1667, 0.1667, 0.1297], ["N", 0.3333, 0.5, 0.1297], ["N", 0.5, 0.8333, 0.1297], ["N", 0.5, 0.3333, 0.1297], ["N", 0.6667, 0.6667, 0.1297], ["N", 0.8333, 1.0, 0.1297], ["N", 0.6667, 0.1667, 0.1297], ["N", 0.8333, 0.5, 0.1297], ["N", 0.0, 0.8333, 0.1297], ["N", 1.0, 0.3333, 0.1297], ["Ga", 0.1667, 0.6667, 0.1732], ["Ga", 0.3333, 1.0, 0.1732], ["Ga", 0.1667, 0.1667, 0.1732], ["Ga", 0.3333, 0.5, 0.1732], ["Ga", 0.5, 0.8333, 0.1732], ["Ga", 0.5, 0.3333, 0.1732], ["Ga", 0.6667, 0.6667, 0.1732], ["Ga", 0.8333, 1.0, 0.1732], ["Ga", 0.6667, 0.1667, 0.1732], ["Ga", 0.8333, 0.5, 0.1732], ["Ga", 0.0, 0.8333, 0.1732], ["Ga", 1.0, 0.3333, 0.1732], ["N", 0.0, 0.5, 0.1875], ["N", 0.1667, 0.8333, 0.1875], ["N", 0.0, 0.0, 0.1875], ["N", 0.1667, 0.3333, 0.1875], ["N", 0.3333, 0.6667, 0.1875], ["N", 0.3333, 0.1667, 0.1875], ["N", 0.5, 0.5, 0.1875], ["N", 0.6667, 0.8333, 0.1875], ["N", 0.5, 0.0, 0.1875], ["N", 0.6667, 0.3333, 0.1875], ["N", 0.8333, 0.6667, 0.1875], ["N", 0.8333, 0.1667, 0.1875], ["Ga", 0.0, 0.5, 0.231], ["Ga", 0.1667, 0.8333, 0.231], ["Ga", 0.0, 0.0, 0.231], ["Ga", 0.1667, 0.3333, 0.231], ["Ga", 0.3333, 0.6667, 0.231], ["Ga", 0.3333, 0.1667, 0.231], ["Ga", 0.5, 0.5, 0.231], ["Ga", 0.6667, 0.8333, 0.231], ["Ga", 0.5, 0.0, 0.231], ["Ga", 0.6667, 0.3333, 0.231], ["Ga", 0.8333, 0.6667, 0.231], ["Ga", 0.8333, 0.1667, 0.231], ["N", 0.1667, 0.6667, 0.2452], ["N", 0.3333, 1.0, 0.2452], ["N", 0.1667, 0.1667, 0.2452], ["N", 0.3333, 0.5, 0.2452], ["N", 0.5, 0.8333, 0.2452], ["N", 0.5, 0.3333, 0.2452], ["N", 0.6667, 0.6667, 0.2452], ["N", 0.8333, 1.0, 0.2452], ["N", 0.6667, 0.1667, 0.2452], ["N", 0.8333, 0.5, 0.2452], ["N", 0.0, 0.8333, 0.2452], ["N", 1.0, 0.3333, 0.2452], ["H", 0.3333, 1.0, 0.2679], ["H", 0.1667, 0.1667, 0.2679], ["H", 0.3333, 0.5, 0.2679], ["H", 0.5, 0.8333, 0.2679], ["H", 0.6667, 0.6667, 0.2679], ["H", 0.6667, 0.1667, 0.2679], ["H", 0.8333, 0.5, 0.2679], ["H", 0.0, 0.8333, 0.2679], ["H", 1.0, 0.3333, 0.2679], ["N", 0.7982, 0.5378, 0.8568], ["Al", 0.987, 0.1453, 0.9455], ["O", 0.9244, 0.4044, 0.7149], ["Hf", 0.6614, 0.5229, 0.7498], ["Hf", 0.6045, 0.5075, 0.8732], ["Al", 0.5137, 0.3007, 0.8154], ["Al", 0.5991, 0.8655, 0.6892], ["O", 0.1894, 0.1021, 0.8469], ["O", 0.926, 0.3838, 0.8348], ["O", 0.9942, 0.0151, 0.6638], ["Hf", 0.1814, 0.5926, 0.9223], ["O", 0.8747, 0.9592, 0.7606], ["N", 0.6281, 0.8158, 0.956], ["O", 0.6438, 0.109, 0.8567], ["O", 0.5932, 0.6268, 0.8426], ["Al", 0.3168, 0.6764, 0.8019], ["Al", 0.6834, 0.1496, 0.6783], ["Hf", 0.8529, 0.0269, 0.8009], ["N", 0.543, 0.3024, 0.8561], ["O", 0.3699, 0.2013, 0.9602], ["Hf", 0.7412, 0.3229, 0.8564], ["N", 0.9783, 0.8362, 0.8538], ["O", 0.2106, 0.1843, 0.7579], ["Al", 0.5454, 0.1582, 0.7371], ["O", 0.4895, 0.8368, 0.85], ["O", 0.6321, 0.4829, 0.8008], ["O", 0.0275, 0.8857, 0.9105], ["O", 0.856, 0.1872, 0.9586], ["O", 0.0559, 0.5988, 0.8835], ["O", 0.4684, 0.673, 0.8063], ["Al", 0.6843, 0.6476, 0.6841], ["O", 0.7571, 0.9698, 0.7068], ["N", 0.0303, 0.6933, 0.8173], ["Al", 0.0005, 0.8612, 0.9486], ["Al", 0.7823, 0.8572, 0.7292], ["O", 0.1748, 0.548, 0.8222], ["O", 0.3477, 0.9762, 0.8567], ["O", 0.5048, 0.0418, 0.769], ["O", 0.3821, 0.364, 0.818], ["N", 0.3862, 0.9956, 0.7158], ["Hf", 0.509, 0.0251, 0.8171], ["Al", 0.8671, 0.2321, 0.7318], ["Al", 0.0438, 0.567, 0.843], ["O", 0.1562, 0.8583, 0.6653], ["Al", 0.8337, 0.3206, 0.9402], ["N", 0.8492, 0.6989, 0.9597], ["O", 0.4078, 0.084, 0.9124], ["O", 0.5462, 0.9773, 0.6658], ["Al", 0.4267, 0.8924, 0.8794], ["Hf", 0.0695, 0.9683, 0.7502], ["Al", 0.9935, 0.1651, 0.681], ["O", 0.653, 0.9655, 0.8073], ["O", 0.7234, 0.5087, 0.7048], ["O", 0.1803, 0.6942, 0.7171], ["O", 0.959, 0.4714, 0.7793], ["Hf", 0.1708, 0.9144, 0.8216], ["N", 0.3129, 0.7965, 0.911], ["N", 0.6831, 0.31, 0.6663], ["O", 0.6651, 0.3331, 0.7556], ["Hf", 0.3571, 0.1699, 0.8778], ["Hf", 0.3081, 0.3387, 0.9296], ["O", 0.3372, 0.6834, 0.7627], ["O", 0.9249, 0.835, 0.7182], ["Al", 0.7818, 0.325, 0.781], ["O", 0.8551, 0.7202, 0.6649], ["O", 0.6319, 0.7675, 0.6631], ["O", 0.152, 0.0305, 0.7078], ["Hf", 0.829, 0.6785, 0.8212], ["O", 0.9212, 0.0885, 0.9101], ["Al", 0.3051, 0.9249, 0.9351], ["Hf", 0.3002, 0.8157, 0.6879], ["Hf", 0.0234, 0.0231, 0.8778], ["Al", 0.4386, 0.63, 0.7364], ["O", 0.6899, 0.1621, 0.7172], ["O", 0.2855, 0.4783, 0.7214], ["O", 0.7986, 0.2751, 0.9015], ["O", 0.6751, 0.3038, 0.9564], ["O", 0.5779, 0.9325, 0.9051], ["O", 0.3268, 0.8436, 0.8048], ["Al", 0.5016, 0.1695, 0.9458], ["Hf", 0.3302, 0.8603, 0.7532], ["O", 0.4824, 0.5204, 0.7636], ["Hf", 0.9268, 0.6984, 0.8872], ["N", 0.4686, 0.9928, 0.9586], ["O", 0.2624, 0.4821, 0.9114], ["O", 0.1727, 0.375, 0.7791], ["O", 0.1593, 0.8665, 0.9595], ["Al", 0.3279, 0.111, 0.7005], ["O", 0.6621, 0.2581, 0.8113], ["N", 0.7316, 0.6618, 0.9012], ["O", 0.321, 0.6807, 0.9587], ["O", 0.8365, 0.1591, 0.6635], ["O", 0.4739, 0.2649, 0.7172], ["N", 0.1289, 0.333, 0.6646], ["O", 0.0194, 0.2118, 0.8162], ["O", 0.7666, 0.8202, 0.8125], ["Al", 0.1815, 0.3204, 0.7423], ["O", 0.4694, 0.3708, 0.9039], ["O", 0.3758, 0.1231, 0.8073], ["O", 0.8416, 0.2062, 0.772], ["N", 0.0247, 0.2359, 0.7191], ["O", 0.5522, 0.4933, 0.6643], ["O", 0.8476, 0.0148, 0.8558], ["O", 0.4912, 0.4921, 0.9591], ["Al", 0.838, 0.452, 0.6883], ["O", 0.4542, 0.7827, 0.7129], ["Hf", 0.1269, 0.4703, 0.6932], ["Al", 0.4888, 0.8449, 0.9405], ["Al", 0.0095, 0.6559, 0.777], ["Hf", 0.6658, 0.6619, 0.9424], ["O", 0.8447, 0.6499, 0.7716], ["Al", 0.5475, 0.3461, 0.6819], ["Hf", 0.1975, 0.2142, 0.8028], ["O", 0.9949, 0.0069, 0.963], ["O", 0.3822, 0.1955, 0.6653], ["Hf", 0.7547, 0.0697, 0.887], ["O", 0.9891, 0.5192, 0.665], ["O", 0.0642, 0.9981, 0.7984], ["O", 0.2864, 0.6492, 0.6643], ["Al", 0.0157, 0.8832, 0.6832], ["Al", 0.0443, 0.3849, 0.8025], ["N", 0.1416, 0.8406, 0.7656], ["Al", 0.4967, 0.5322, 0.8037], ["Al", 0.6022, 0.7957, 0.8293], ["O", 0.9918, 0.4791, 0.952], ["N", 0.6327, 0.6792, 0.7228], ["O", 0.1421, 0.2922, 0.9597], ["N", 0.1985, 0.1754, 0.9028]]}, "definitions": "The barrier for holes is the channel's valence edge less the insulator's, and that for electrons is the insulator's conduction edge less the channel's. By our own rule, the glass's valence edge passes over one filled level for every 20 anions, which in oxides usually puts it 0.2 to 0.7 eV under the highest, and with nitrogen can put it further. Its conduction edge passes over up to as many empty levels that are spread over fewer than ten atoms.", "run_times": ["r²SCAN and HSE06 on the channel's crystal (4 atoms): 11 s on 16 vCPUs (Intel Xeon).", "melt, quench and vibrations of the glass with PET-MAD, 6 runs (115 atoms): 997 to 3,422 s each on 4 vCPUs (AMD EPYC, Intel Xeon).", "r²SCAN relaxation of the glass in the DFT code, 6 runs (115 atoms): 173 to 514 s each on 16 vCPUs (AMD EPYC, Intel Xeon).", "levels of the glass in the DFT code, once with HSE06 and twice with dielectric-dependent PBE0, 6 runs (115 atoms): 279 to 672 s each on 16 vCPUs (AMD EPYC, Intel Xeon).", "melt and quench of the insulator on the channel with PET-MAD, 10 runs (296 atoms): 812 to 3,243 s each on 16 vCPUs (AMD EPYC, Intel Xeon).", "r²SCAN relaxation of the stack in the DFT code, 10 runs (386 atoms): 370 to 688 s each on 16 vCPUs (AMD EPYC, Intel Xeon)."]}